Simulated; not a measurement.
{"formula": "PdCu2Au2Zn2", "space_group": "C2/m", "property": "relaxed structure and formation energy", "method": {"name": "r²SCAN", "program": "dft", "known_error": "On alloys and other crystals with few anions or none in our tests, it missed measured formation enthalpies by 0.05 eV per atom and volumes by 1.5% on average. Its competing phases and elements may have used any of our builds. Put on one zero, their energies agreed within 0.13 meV per atom in nine of ten, but about one magnetic run in fifty ended in another state."}, "notes": ["A learned potential took the relaxation's first steps, and DFT finished it. No distortion of lower symmetry was looked for, except any that an order of spins or orbitals brings, so the crystal may be unstable against one.", "The values with spin–orbit coupling rest on a further run, with no atom moved. All the others leave it out.", "The hull is built from a list of measured and predicted phases of these elements, in the same method. Most of those were relaxed by a learned potential and then loosely by DFT, which in a few left the potential's cell as it was.", "In our tests the cohesive energies of 22 transition metals missed by 0.4 eV per atom on average, and a compound carries its elements' errors in proportion.", "The states at the Fermi level are averaged over about 0.1 eV.", "The formation energy is relative to fcc Pd (ferromagnetic in r²SCAN, unlike the real metal; the moments lower that metal by about 10 meV per Pd atom), fcc Cu, fcc Au and hcp Zn.", "Our list of phases has no other structure of this formula, so none was compared."], "structure": {"cell": {"a": 8.615, "b": 3.695, "c": 6.383, "beta": 97.49}, "sites": [["Pd", "2a", 0, 0, 0], ["Cu", "4i", 0.4198, 0, 0.2705], ["Au", "4i", 0.1373, 0, 0.4181], ["Zn", "4i", 0.2877, 0, 0.8592]], "relaxed_in": "r²SCAN", "before_relaxation": {"source": "a calculated one from the Alexandria database", "space_group": "C2/m", "cell": {"a": 8.692, "b": 3.789, "c": 6.436, "beta": 98.07}, "sites": [["Pd", "2a", 0, 0, 0], ["Cu", "4i", 0.4219, 0, 0.2716], ["Au", "4i", 0.1378, 0, 0.4196], ["Zn", "4i", 0.2876, 0, 0.8587]]}}, "values": {"formation_energy_eV_per_atom": -0.2, "energy_above_hull_meV_per_atom": 59, "cohesive_energy_eV_per_atom": 3.3, "band_gap_eV": 0.0, "states_at_fermi_level_per_eV_per_atom": 0.28, "unenhanced_sommerfeld_coefficient_mJ_per_K2_per_mol_of_atoms": 0.67, "density_g_per_cm3": 12.5, "volume_Å3_per_atom": 14.39, "magnetic_order": "none", "formation_energy_with_spin_orbit_eV_per_atom": -0.207, "band_gap_with_spin_orbit_eV": 0.0, "states_at_fermi_level_with_spin_orbit_per_eV_per_atom": 0.29, "dimensions_of_bonding": 3, "is_polar": false, "nearest_neighbours_Å": {"Cu–Zn": 2.63, "Pd–Zn": 2.67, "Au–Zn": 2.69}, "neighbours": {"Pd": "6 Zn (4 at 2.67 and 2 at 2.74 Å), 4 Cu at 2.68 Å and 2 Au at 2.77 Å [cuboctahedron]", "Cu": "4 Zn (2 at 2.63, 1 at 2.72 and 1 at 2.75 Å), 2 Pd at 2.68 Å, 5 Au (2 at 2.71, 1 at 2.72 and 2 at 2.80 Å) and 1 Cu at 3.07 Å [cuboctahedron]", "Au": "3 Zn (2 at 2.69 and 1 at 2.94 Å), 3 Au (1 at 2.71 and 2 at 2.78 Å), 5 Cu (2 at 2.71, 1 at 2.72 and 2 at 2.80 Å) and 1 Pd at 2.77 Å [cuboctahedron]", "Zn": "4 Cu (2 at 2.63, 1 at 2.72 and 1 at 2.75 Å), 3 Pd (2 at 2.67 and 1 at 2.74 Å), 3 Au (2 at 2.69 and 1 at 2.94 Å) and 2 Zn at 2.71 Å [cuboctahedron]"}, "shortest_distances_of_other_pairs_Å": {"Pd–Pd": 3.7}, "lowest_mixture_of_other_formulas": [{"formula": "CuAu2Zn", "space_group": "Fm-3m", "share_of_atoms": 0.429, "formation_energy_eV_per_atom": -0.153, "structure_is_from": "the Materials Project"}, {"formula": "PdZn", "space_group": "P4/mmm", "share_of_atoms": 0.286, "formation_energy_eV_per_atom": -0.596, "structure_is_from": "the Materials Project"}, {"formula": "Cu3Au", "space_group": "Pm-3m", "share_of_atoms": 0.143, "formation_energy_eV_per_atom": -0.041, "structure_is_from": "the Materials Project"}, {"formula": "Cu2AuZn", "space_group": "P4/mmm", "share_of_atoms": 0.143, "formation_energy_eV_per_atom": -0.124, "structure_is_from": "Alexandria"}], "energy_above_that_mixture_meV_per_atom": 59}, "notes_on_the_results": {"notes": ["No lower state came from starting with parallel spins."]}, "run_times": {"relaxation_and_ground_state": ["The learned potential PET-MAD, first guess at the structure, which DFT may not use (7 atoms): 16 s on 4 vCPUs (AMD EPYC).", "r²SCAN single point, 4 runs (7 atoms): from 9 s (320 k-points, light settings) to 21 s (320 k-points, spin-polarised, light settings) on 4 vCPUs (AMD EPYC), summing to 59 s.", "r²SCAN single point (7 atoms, 960 k-points): 11 s on 16 vCPUs (AMD EPYC).", "r²SCAN relaxation, 2 runs (7 atoms): 14 s (400 k-points, 7 steps) and 17 s (960 k-points, 5 steps) on 16 vCPUs (AMD EPYC).", "r²SCAN single point with band energies (7 atoms, 450 k-points, bands at 598 k-points): 14 s on 16 vCPUs (AMD EPYC).", "r²SCAN single point with density of states (7 atoms, 225 k-points, 1,800-point k-mesh for the density of states): 14 s on 16 vCPUs (AMD EPYC).", "r²SCAN+SOC single point with density of states (7 atoms, 225 k-points, 1,800-point k-mesh for the density of states): 37 s on 16 vCPUs (AMD EPYC).", "Together these used 34 vCPU-minutes."]}}